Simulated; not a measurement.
{"formula": "Sr2NiIrO6", "space_group": "P2_1/c", "property": "Bader charges", "method": {"name": "r²SCAN+U (U = 2.4 eV on Ni), with Bader's analysis of the density", "program": "our DFT code", "known_error": "In our tests on over 100 crystals, our DFT code's and VASP's mean charges of an element differed by 0.01 e in the median, and by about 0.3 e at most, in perchlorates, where our DFT code's match a calculation with all the electrons."}, "notes": ["A Bader charge is not an oxidation state: in a salt it's usually smaller, and in an alloy it also counts how the atoms share the space.", "Our own script averages the atoms' charges, and gives any maximum of the density on a bond between two like atoms of a non-metal or metalloid to those atoms.", "The values leave out spin–orbit coupling.", "The remaining notes are on the crystal's structure and ground state.", "With spin–orbit coupling a gap in r²SCAN+U is usually too narrow, so it needn't be nearer the real one than the gap without.", "The magnetic orders were compared without spin–orbit coupling, which is strong on Ir, and can change which is lowest.", "r²SCAN+U can choose the wrong magnetic order, or give one to a crystal that really has none."], "caution": "The crystal's structure or ground state is in some doubt; see the notes after the results.", "values": {"mean_charges_e": {"Sr": 1.64, "Ni": 1.41, "Ir": 2.24, "O": -1.15}, "mean_basin_volumes_Å3": {"Sr": 15.5, "Ni": 8.3, "Ir": 10.3, "O": 12.0}}, "structure": {"cell": {"a": 5.58, "b": 5.548, "c": 9.641, "beta": 125.27}, "sites": [["Sr", "4e", 0.2525, 0.019, 0.7497], ["Ni", "2a", 0, 0, 0], ["Ir", "2d", 0.5, 0, 0.5], ["O", "4e", 0.2084, 0.0036, 0.2575], ["O", "4e", 0.2591, 0.7177, 0.0263], ["O", "4e", 0.3098, 0.2307, 0.0257]], "relaxed_in": "r²SCAN+U (U = 2.4 eV on Ni)", "starting_structure": "a calculated one from the Alexandria database"}, "ground_state": {"method": "r²SCAN+U", "program": "our DFT code", "energy_above_hull_meV_per_atom": 0, "magnetic_order": "antiferromagnetic"}, "notes_on_the_results": {"notes": ["The remaining notes are on the crystal's structure and ground state.", "In its magnetic order, a distortion shifts atoms by up to 0.02 Å, which is averaged out in the structure that is given.", "The ground state's band edges weren't searched for again with spin–orbit coupling, so its gap with that may be too wide.", "The crystal has moments on Ir, which has no U, and in our tests on such compounds the gap in r²SCAN+U was typically a third of HSE06's."]}, "run_times": {"this_property": ["Our DFT code, r²SCAN+U single point with Bader charges (40 atoms, 96 k-points, spin-polarised): 3.7 min on 16 vCPUs (AMD EPYC)."]}}